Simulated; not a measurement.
{"formula": "Ca2NbIr4Ge3", "space_group": "P-4m2", "property": "Bader charges", "method": {"name": "r²SCAN, with Bader's analysis of the density", "program": "our DFT code", "known_error": "In our tests on over 100 crystals, our DFT code's and VASP's mean charges of an element differed by 0.01 e in the median, and by about 0.3 e at most, in perchlorates, where our DFT code's match a calculation with all the electrons."}, "notes": ["Sites are numbered by element in the order of the structure's list, and are given only where an element's atoms differ by 0.05 e or more.", "A Bader charge is not an oxidation state: in a salt it's usually smaller, and in an alloy it also counts how the atoms share the space.", "Our own script averages the atoms' charges, and gives any maximum of the density on a bond between two like atoms of a non-metal or metalloid to those atoms.", "Electrons between the atoms, as in an electride, count as an atom's unless the density has a maximum there.", "The values leave out spin–orbit coupling."], "structure": {"cell": {"a": 4.14, "c": 10.704}, "sites": [["Ca", "2g", 0, 0.5, 0.2633], ["Nb", "1a", 0, 0, 0], ["Ir", "1c", 0.5, 0.5, 0.5], ["Ir", "1d", 0, 0, 0.5], ["Ir", "2g", 0, 0.5, 0.8602], ["Ge", "1b", 0.5, 0.5, 0], ["Ge", "2g", 0, 0.5, 0.6266]], "relaxed_in": "r²SCAN", "starting_structure": "a calculated one from the Alexandria database"}, "values": {"mean_charges_e": {"Ca": 1.43, "Nb": 1.3, "Ir": -1.19, "Ge": 0.2}, "charges_of_unlike_sites_e": {"Ir1": -0.84, "Ir2": -0.85, "Ir3": -1.53, "Ge1": 0.16, "Ge2": 0.22}, "mean_basin_volumes_Å3": {"Ca": 13.0, "Nb": 14.8, "Ir": 23.8, "Ge": 15.8}}, "ground_state": {"method": "r²SCAN", "program": "our DFT code", "energy_above_hull_meV_per_atom": 42, "magnetic_order": "none"}, "run_times": {"this_property": ["Our DFT code, r²SCAN single point with Bader charges (10 atoms, 486 k-points): 49 s on 4 vCPUs (AMD EPYC)."]}}